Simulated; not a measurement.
{"formula": "Cu2NiF9", "space_group": "C2", "property": "refractive index and optical absorption", "method": {"name": "r²SCAN+U by independent particles, moved to HSE06's gap, without excitons, local fields, phonons or spin–orbit coupling", "program": "dft", "known_error": "We have no test on magnets, and in our tests on 54 other crystals with direct gaps over 1.2 eV, it missed the refractive index measured below the gap by 3% on average."}, "notes": ["The onsets share the error of HSE06's gap. In our tests on 44 magnetic insulators of 3d metals, HSE06 missed the measured gap, mostly an edge of absorption, by 0.7 eV on average, and was usually too wide.", "The remaining notes are on the crystal's structure and ground state.", "The crystal's structure is within 0.1 Å of space group P321.", "r²SCAN+U can choose the wrong magnetic order, or give one to a crystal that really has none.", "With a U, an order of the d orbitals can distort a crystal far more than it really does."], "caution": "Some of these results are doubtful; see the notes after them.", "structure": {"cell": {"a": 9.141, "b": 5.261, "c": 6.495, "beta": 90.28}, "sites": [["Cu", "4c", 0.1671, 0, 0.665], ["Ni", "2a", 0, 0.4992, 0], ["F", "2b", 0, 0.9777, 0.5], ["F", "4c", 0.0801, 0.2425, 0.8347], ["F", "4c", 0.0934, 0.7423, 0.8323], ["F", "4c", 0.1633, 0.5143, 0.1708], ["F", "4c", 0.2379, 0.2637, 0.5012]], "relaxed_in": "r²SCAN+U (U = 2.4 eV on Ni)", "starting_structure": "a calculated one, made by putting other elements into a structure from the Materials Project or the Crystallography Open Database and relaxing it with the learned potential PET-OMat"}, "values": {"refractive_index_at_long_wavelengths": 1.94, "electronic_permittivity": 3.78, "refractive_index_at_589_nm": 2.1, "refractive_index_at_589_nm_by_polarisation": {"at 33° from c": 2.08, "along b": 2.09, "at 33° from a": 2.13}, "birefringence_at_long_wavelengths": 0.035, "birefringence_at_589_nm": 0.048, "abbe_number": 7.3, "onset_of_direct_absorption_at_1_per_μm_eV": 3.32, "onset_above_band_gap_eV": 0.1, "onset_of_direct_absorption_at_10_per_μm_eV": 3.52, "direct_absorption_at_589_nm_per_μm": 0, "efficiency_of_an_ideal_solar_cell_0.5_μm_thick_by_direct_absorption_percent": 2.1}, "ground_state": {"method": "r²SCAN+U", "program": "dft", "energy_above_hull_meV_per_atom": 58, "magnetic_order": "antiferromagnetic"}, "notes_on_the_results": {"notes": ["Every transition is moved up by 1.75 eV, which makes the least direct gap 3.25 eV, as in HSE06. The band gap in HSE06 is 3.22 eV, and without phonons nothing is absorbed between the two.", "The transition across r²SCAN+U's least direct gap is weak: its Kane energy 2|p|²/m is 0.01 eV, as a mean over polarisations. No transition at that point up to 3.0 eV higher has a mean Kane energy of 1 eV.", "The polarisations' onsets lie close together: their spread, from where one reaches 1 per μm to where all do, is 0.03 eV.", "Up to 10 eV, the mean ε₂, smoothed, has peaks of 11 at 4.0 eV, 4.5 at 5.3 eV and 1.1 at 7.0 eV.", "The shift exceeds the gap that it corrects, so the strength of the absorption near the edge is uncertain. Where that absorption is strong, the index is uncertain too, even at long wavelengths. In a magnet one shift for all transitions is crude, and those within an ion's own shell, which colour many such crystals, are missing.", "The remaining notes are on the crystal's structure and ground state.", "The crystal's relaxation began in space group P321 with 12 atoms in the primitive cell, and didn't keep that symmetry.", "The crystal has moments on Cu, which has no U, and in our tests on such compounds the gap in r²SCAN+U was typically a third of HSE06's."]}, "run_times": {"this_property": ["HSE06 single point with band energies (24 atoms, 30 k-points, bands at 8 k-points, spin-polarised): 3.0 min on 16 vCPUs (AMD EPYC).", "r²SCAN+U single point with independent-particle optics, 2 runs (24 atoms, 120 k-points, spin-polarised): 48 s (1 k-point for the optics, 44 empty bands) and 17 min (79 empty bands) on 16 vCPUs (AMD EPYC).", "Together these used 5.5 vCPU-hours."]}}